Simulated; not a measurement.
{"material": "I4/mcm Hf₂Ge(112) on P2₁3 CoSi(111)", "family": "joints between two conductors", "design": {"substrate": "CoSi", "film": "Hf2Ge", "fit": 1}, "method": "One abrupt interface between two stoichiometric slabs in vacuum, at 0 K, with the film strained to the substrate. Indices are on the axes of each space group's standard setting. Each crystal was relaxed beforehand in r²SCAN+rVV10 in VASP. The learned potential PET-MAD ranked its faces and endings, and with D3 chose the arrangement, and but for magnetic metals and some other magnets set the film's thinning and inner displacements and each slab's far face, which DFT holds as they are. r²SCAN+rVV10 in our DFT code (PAW, 480 eV, dipole correction) relaxed up to 6 Å on each side of the interface, and the same atoms of each slab alone, for up to three pairs of endings. The values are those of the pair with the highest work of separation less the cost of its two cuts, which is the potential's less what the bare slabs gain in DFT.", "check_against_measurements": {"summary": "The works were compared with published values for 30 pairs. The 6 pairs of solid elements, whose values rest on estimated surface energies, were 0.27 J/m² off (root mean square), but the 24 of a metal on a carbide, nitride or boride, mostly measured as liquid drops and then raised by 28% (the median by which the solid metals' calculated surface energies exceed their liquids' measured surface tensions), were 1.3 J/m² too high on average, and their differences hardly beat predicting none (1.15 against 1.26 J/m²). The work functions of 41 faces, nearly all of elements, were 0.31 eV off, and 0.11 eV too low on average. Works between other compounds, and the distance, are unchecked. About a fifth of the library was added after this comparison: most of its magnets, ordered alloys and semimetals, every crystal of over 24 atoms, and those with Pr, Nd or a noble gas.", "properties": {"work of separation": {"bar": "missed, with an error in a change of 1.18 J/m², against a bar of 0.45 and 1.44 for predicting no change", "least_change_taken_as_resolved": "1.45 J/m²"}, "contact potential": {"bar": "missed, with an error in a change of 0.41 eV, against a bar of 0.30 and 0.82 for predicting no change", "least_change_taken_as_resolved": "0.45 eV"}}}, "warnings": ["Nothing tests how far the two crystals would react in time, or whether this interface could be grown. Other faces, endings or oxygen contents can give very different values."], "caution": "Some of these results are doubtful; see the notes after them.", "substrate": {"formula": "CoSi", "space_group": "P2_13", "lattice_lengths_A": [4.376, 4.376, 4.376], "face": "(111)", "cells_in_the_ending": 1, "outer_planes_before_relaxing": "Si, Co₃ at 0.8 Å, Si₃ at 1.6 Å, CoSi at 2.4 Å", "on_the_relaxed_bare_face": "each element's outermost atom lies at a depth of 0.0 Å for Si and 0.9 Å for Co", "bare_work_function_eV": 5.12}, "film": {"formula": "Hf2Ge", "space_group": "I4/mcm", "lattice_lengths_A": [6.576, 6.576, 5.258], "face": "(112)", "cells_in_the_ending": 1, "outer_planes_before_relaxing": "Hf₂Ge₂, Hf at 0.7 Å, Hf at 1.6 Å, Hf₂Ge₂ at 2.3 Å", "on_the_relaxed_bare_face": "each element's outermost atom lies at a depth of 0.0 Å for Ge and 0.2 Å for Hf", "note": "The lattice lengths are the unstrained crystal's, and the bare levels the strained film's.", "bare_work_function_eV": 3.76}, "fit": "2 cells of Hf₂Ge(112) on 3 of CoSi(111), with [3-1-1] along [1-21], in 99.5 Å² and 192 atoms; the film is strained by +0.3% and −0.2% in the plane and +0.1% along its normal", "values": {"work_of_separation_J_per_m2": 4.06, "shortest_distance_across_A": 2.21, "contact_potential_eV": -1.36}, "standard_errors": {"work_of_separation_J_per_m2": 0.12, "contact_potential_eV": 0.07, "shortest_distance_across_A": 0.06}, "definitions": {"work_of_separation_J_per_m2": "The energy to part the interface into two relaxed slabs, with the film still strained.", "shortest_distance_across_A": "The shortest distance between an atom of the substrate and one of the film.", "contact_potential_eV": "The film's work function less the substrate's, on the bare faces that join.", "standard_errors": "Rough allowances for tied endings, a field in a slab, charge in r²SCAN's bands or a semimetal's gap on the k-mesh. They aren't statistical, and leave out the method's own error."}, "search": ["the learned potential PET-MAD, with D3's dispersion, relaxed 96 placings of 6 pairs of endings, and has a work of separation of 4.10 J/m² for this one", "CoSi ends, before relaxing and in one cell of its face, in Si, Co₃ at 0.8 Å, Si₃ at 1.6 Å, CoSi at 2.4 Å", "Hf₂Ge ends, before relaxing and in one cell of its face, in Hf₂Ge₂, Hf at 0.7 Å, Hf at 1.6 Å, Hf₂Ge₂ at 2.3 Å"], "other_endings": ["in the same DFT with Hf₂Ge ending in Hf, Hf₂Ge₂ at 0.7 Å, Hf at 1.4 Å, Hf at 2.3 Å, which ranks 0.07 J/m² behind: contact potential −1.41 eV and work of separation 3.83 J/m², with a bare work function of 3.71 eV for Hf₂Ge and Ge–Co nearest across (its joined cell's furthest atom, of Si, moved 0.42 Å)", "in the same DFT with CoSi ending in Co₃, Si₃ at 0.8 Å, CoSi at 1.6 Å, Co₃ at 2.5 Å and Hf₂Ge ending in Hf, Hf₂Ge₂ at 0.7 Å, Hf at 1.4 Å, Hf at 2.3 Å, which ranks 0.11 J/m² behind: contact potential −1.22 eV and work of separation 3.92 J/m², with a bare work function of 4.93 eV for CoSi, a bare work function of 3.71 eV for Hf₂Ge and Ge–Co nearest across (its joined cell's furthest atom, of Hf, moved 0.46 Å)", "another pair of endings ties with the first, in this ranking or in the potential's alone, so its values could have come first"], "bonding": "shortest distance across 2.21 Å (Ge–Co, the film's atom first); contacts within 1.17 times their covalent radii and 0.7 Å of both atoms' shortest: Ge–Co 7.0 per nm² at 2.21–2.68 Å, Ge–Si 1.0 per nm² at 2.40 Å, Hf–Co 11.1 per nm² at 2.51–3.23 Å, Hf–Si 21.1 per nm² at 2.61–3.30 Å", "structure": {"cell_A": [[0.0, 10.719, 0.0], [-9.283, -5.359, 0.0], [0.0, 0.0, 40.32]], "symbols": "Co Si Si Si Co Co Co Si Co Si Si Si Co Co Co Si Co Si Si Si Co Co Co Si Co Si Si Si Co Co Co Si Co Si Si Si Co Co Co Si Co Si Si Si Co Co Co Si Co Si Si Si Co Co Co Si Co Si Si Si Co Co Co Si Co Si Si Si Co Co Co Si Co Si Si Si Co Co Co Si Co Si Si Si Co Co Co Si Co Si Si Si Co Co Co Si Co Si Si Si Co Co Co Si Co Si Si Si Co Co Co Si Co Si Si Si Co Co Co Si Hf Hf Hf Hf Ge Ge Hf Hf Hf Hf Ge Ge Hf Hf Hf Hf Ge Ge Hf Hf Hf Hf Ge Ge Hf Hf Hf Hf Ge Ge Hf Hf Hf Hf Ge Ge Hf Hf Hf Hf Ge Ge Hf Hf Hf Hf Ge Ge Hf Hf Hf Hf Ge Ge Hf Hf Hf Hf Ge Ge Hf Hf Hf Hf Ge Ge Hf Hf Hf Hf Ge Ge", "substrate_atoms": 120, "positions_from_the_learned_potential_A": [[-3.09, 1.79, 7.18], [-6.81, 5.09, 7.69], [-7.19, 2.28, 7.68], [-4.57, 3.35, 7.69], [-2.4, 3.97, 8.5], [-5.32, 1.29, 8.5], [-1.55, 0.1, 8.5], [-3.09, 1.79, 9.3], [-6.19, 3.57, 9.54], [-6.77, 1.45, 10.21], [-4.05, 4.13, 10.21], [-7.74, 5.14, 10.21], [-2.45, 0.38, 11.01], [-2.2, 3.05, 11.01], [-4.64, 1.93, 11.01], [-6.19, 3.57, 11.79], [-6.19, -0.0, 12.05], [-3.67, 3.24, 12.74], [-4.06, 0.56, 12.74], [-1.55, 1.56, 12.74], [-5.54, 2.16, 13.51], [-5.29, 4.84, 13.51], [-7.74, 3.72, 13.51], [-6.19, 0.01, 14.31], [-3.09, 1.78, 14.55], [-6.76, 5.04, 15.24], [-7.16, 2.34, 15.26], [-4.62, 3.36, 15.25], [-2.44, 3.95, 16.03], [-5.27, 1.28, 16.01], [-1.55, 0.12, 15.99], [-3.07, 1.75, 16.83], [-6.16, 3.61, 17.01], [-6.72, 1.5, 17.75], [-4.06, 4.09, 17.8], [-7.76, 5.22, 17.67], [-2.35, 0.3, 18.49], [-2.2, 2.99, 18.52], [-4.61, 1.75, 18.52], [-6.41, 3.93, 19.26], [-6.19, -3.57, 7.18], [-0.62, 5.09, 7.69], [-1.0, 2.28, 7.68], [-7.66, -2.01, 7.69], [-5.5, -1.39, 8.5], [-8.42, -4.07, 8.5], [-4.64, 5.46, 8.5], [-6.19, -3.57, 9.3], [-9.28, -1.79, 9.54], [-0.58, 1.45, 10.21], [-7.15, -1.23, 10.21], [-1.55, 5.14, 10.21], [-5.54, 5.73, 11.01], [-5.29, -2.31, 11.01], [-7.73, -3.43, 11.01], [-0.0, 3.57, 11.79], [-9.28, 5.36, 12.05], [-6.77, -2.12, 12.74], [-7.16, 5.92, 12.74], [-4.64, 6.92, 12.74], [-8.64, -3.2, 13.51], [-8.38, -0.52, 13.51], [-1.55, 3.72, 13.51], [-0.01, 0.01, 14.3], [-6.18, 7.15, 14.56], [-0.58, 5.02, 15.27], [-0.98, 2.35, 15.26], [-7.74, -2.0, 15.26], [-5.54, -1.41, 15.99], [-8.4, -4.07, 15.99], [-4.63, 5.51, 16.05], [-6.18, -3.54, 16.84], [-0.03, 3.58, 17.02], [-0.61, 1.47, 17.8], [-7.25, -1.21, 17.82], [-1.48, 5.09, 17.86], [-5.49, 5.8, 18.59], [-5.41, -2.2, 18.49], [-7.86, -3.38, 18.46], [-0.28, 2.65, 20.11], [-9.28, 1.79, 7.18], [-3.71, -0.27, 7.69], [-4.09, 7.64, 7.68], [-1.47, 8.71, 7.69], [-8.59, 3.97, 8.5], [-2.23, 6.65, 8.5], [-7.74, 0.1, 8.5], [-9.28, 1.79, 9.3], [-3.09, 8.93, 9.54], [-3.68, 6.81, 10.21], [-0.96, 9.49, 10.21], [-4.64, -0.22, 10.21], [-8.63, 0.38, 11.01], [-8.39, 3.05, 11.01], [-1.55, 7.29, 11.01], [-3.09, -1.79, 11.79], [-3.09, 5.36, 12.05], [-0.58, 8.6, 12.74], [-0.97, 5.92, 12.74], [-7.74, 1.56, 12.74], [-2.45, 7.52, 13.51], [-2.19, -0.52, 13.51], [-4.64, -1.64, 13.51], [-3.09, 5.37, 14.34], [-0.01, 7.14, 14.54], [-3.67, -0.35, 15.26], [-4.05, 7.7, 15.29], [-1.56, 8.69, 15.26], [-8.62, 3.95, 15.94], [-2.21, 6.61, 16.08], [-7.74, 0.14, 15.98], [-0.05, 7.15, 16.82], [-3.09, 8.88, 17.07], [-3.62, 6.83, 17.91], [-1.0, 9.41, 17.75], [-4.57, -0.3, 17.72], [-8.52, 0.47, 18.4], [-8.35, 3.14, 18.33], [-1.53, 7.21, 18.76], [-4.92, -0.06, 20.2], [-7.31, -1.4, 33.14], [-3.77, 5.99, 32.27], [-4.29, -1.35, 31.7], [-5.75, 1.18, 31.7], [-6.13, -3.48, 31.99], [-8.51, 0.64, 31.99], [-6.21, 4.59, 30.94], [-7.18, -1.33, 30.24], [-3.05, 4.74, 29.5], [-4.49, 7.24, 29.51], [-0.27, 5.32, 29.47], [-7.25, -4.03, 29.47], [-5.01, -0.08, 28.77], [-5.99, 4.71, 27.86], [-6.49, -2.6, 27.19], [-7.93, -0.1, 27.2], [-3.73, -2.03, 27.2], [-6.05, 2.0, 27.2], [-3.8, 5.98, 26.49], [-4.79, 0.05, 25.61], [-5.3, 3.44, 24.92], [-6.73, 5.95, 24.9], [-7.2, 1.35, 24.94], [-4.84, -2.67, 24.92], [-7.24, -1.37, 24.23], [-3.59, 6.11, 23.3], [-4.04, -1.22, 22.66], [-5.56, 1.2, 22.74], [-6.01, -3.24, 22.66], [-8.33, 0.62, 22.66], [-6.01, 4.71, 21.93], [-7.19, -1.34, 20.8], [-3.02, 4.75, 20.32], [-4.33, 7.43, 20.52], [-0.35, 5.42, 20.33], [-6.98, 6.65, 20.39], [-2.67, 1.28, 33.14], [-8.41, 3.31, 32.27], [-8.93, -4.03, 31.7], [-1.1, 3.86, 31.7], [-1.49, -0.8, 31.99], [-3.87, 3.32, 31.99], [-1.56, 7.27, 30.94], [-2.54, 1.35, 30.24], [-7.69, 2.06, 29.5], [-9.13, 4.56, 29.51], [-4.91, 2.64, 29.47], [-2.6, -1.35, 29.47], [-0.36, 2.6, 28.77], [-1.35, 7.39, 27.86], [-1.85, 0.08, 27.19], [-3.29, 2.58, 27.2], [-8.37, -4.71, 27.2], [-1.41, 4.68, 27.2], [-8.44, 3.3, 26.49], [-0.14, 2.73, 25.61], [-0.66, 6.13, 24.92], [-2.08, 8.63, 24.9], [-2.53, 4.04, 24.92], [-0.21, 0.01, 24.9], [-2.59, 1.31, 24.2], [-8.24, 3.41, 23.31], [-8.75, -3.91, 22.63], [-0.93, 3.96, 22.63], [-1.33, -0.61, 22.57], [-3.64, 3.36, 22.67], [-1.38, 7.41, 21.91], [-2.51, 1.38, 20.94], [-7.57, 1.94, 20.48], [-9.05, 4.82, 20.24], [-4.89, 2.62, 20.61], [-2.4, 9.33, 20.19]], "relaxed_positions_A": [[-3.09, 1.79, 7.18], [-6.81, 5.09, 7.69], [-7.19, 2.28, 7.68], [-4.57, 3.35, 7.69], [-2.4, 3.97, 8.5], [-5.32, 1.29, 8.5], [-1.55, 0.1, 8.5], [-3.09, 1.79, 9.3], [-6.19, 3.57, 9.54], [-6.77, 1.45, 10.21], [-4.05, 4.13, 10.21], [-7.74, 5.14, 10.21], [-2.45, 0.38, 11.01], [-2.2, 3.05, 11.01], [-4.64, 1.93, 11.01], [-6.19, 3.57, 11.79], [-6.19, -0.0, 12.05], [-3.67, 3.24, 12.74], [-4.06, 0.56, 12.74], [-1.55, 1.56, 12.74], [-5.54, 2.16, 13.51], [-5.29, 4.84, 13.51], [-7.74, 3.72, 13.51], [-6.18, 0.01, 14.33], [-3.1, 1.78, 14.56], [-6.76, 5.05, 15.25], [-7.16, 2.34, 15.26], [-4.63, 3.36, 15.26], [-2.45, 3.95, 16.05], [-5.26, 1.28, 16.05], [-1.55, 0.12, 16.02], [-3.07, 1.75, 16.85], [-6.17, 3.63, 17.03], [-6.71, 1.52, 17.79], [-4.07, 4.09, 17.8], [-7.75, 5.22, 17.69], [-2.34, 0.3, 18.54], [-2.21, 3.01, 18.56], [-4.58, 1.74, 18.6], [-6.37, 3.94, 19.3], [-6.19, -3.57, 7.18], [-0.62, 5.09, 7.69], [-1.0, 2.28, 7.68], [-7.66, -2.01, 7.69], [-5.5, -1.39, 8.5], [-8.42, -4.07, 8.5], [-4.64, 5.46, 8.5], [-6.19, -3.57, 9.3], [-9.28, -1.79, 9.54], [-0.58, 1.45, 10.21], [-7.15, -1.23, 10.21], [-1.55, 5.14, 10.21], [-5.54, 5.73, 11.01], [-5.29, -2.31, 11.01], [-7.73, -3.43, 11.01], [-0.0, 3.57, 11.79], [-9.28, 5.36, 12.05], [-6.77, -2.12, 12.74], [-7.16, 5.92, 12.74], [-4.64, 6.92, 12.74], [-8.64, -3.2, 13.51], [-8.38, -0.52, 13.51], [-1.55, 3.72, 13.51], [-0.01, 0.01, 14.32], [-6.18, 7.15, 14.56], [-0.58, 5.02, 15.27], [-0.98, 2.35, 15.27], [-7.73, -2.0, 15.27], [-5.54, -1.41, 16.03], [-8.39, -4.07, 16.03], [-4.62, 5.52, 16.08], [-6.17, -3.54, 16.85], [-0.03, 3.57, 17.04], [-0.62, 1.48, 17.82], [-7.27, -1.24, 17.84], [-1.46, 5.09, 17.87], [-5.46, 5.83, 18.62], [-5.42, -2.19, 18.56], [-7.88, -3.37, 18.55], [-0.31, 2.68, 20.17], [-9.28, 1.79, 7.18], [-3.71, -0.27, 7.69], [-4.09, 7.64, 7.68], [-1.47, 8.71, 7.69], [-8.59, 3.97, 8.5], [-2.23, 6.65, 8.5], [-7.74, 0.1, 8.5], [-9.28, 1.79, 9.3], [-3.09, 8.93, 9.54], [-3.68, 6.81, 10.21], [-0.96, 9.49, 10.21], [-4.64, -0.22, 10.21], [-8.63, 0.38, 11.01], [-8.39, 3.05, 11.01], [-1.55, 7.29, 11.01], [-3.09, -1.79, 11.79], [-3.09, 5.36, 12.05], [-0.58, 8.6, 12.74], [-0.97, 5.92, 12.74], [-7.74, 1.56, 12.74], [-2.45, 7.52, 13.51], [-2.19, -0.52, 13.51], [-4.64, -1.64, 13.51], [-3.09, 5.37, 14.35], [-0.01, 7.13, 14.55], [-3.67, -0.35, 15.26], [-4.05, 7.7, 15.29], [-1.56, 8.69, 15.26], [-8.63, 3.95, 15.96], [-2.19, 6.61, 16.12], [-7.73, 0.14, 16.01], [-0.03, 7.13, 16.83], [-3.08, 8.89, 17.08], [-3.58, 6.84, 17.93], [-1.01, 9.4, 17.77], [-4.55, -0.29, 17.74], [-8.51, 0.46, 18.43], [-8.36, 3.15, 18.37], [-1.48, 7.18, 18.9], [-4.89, -0.11, 20.23], [-7.32, -1.41, 33.21], [-3.78, 5.99, 32.33], [-4.3, -1.36, 31.76], [-5.76, 1.17, 31.77], [-6.14, -3.48, 32.05], [-8.52, 0.64, 32.05], [-6.22, 4.58, 31.01], [-7.19, -1.34, 30.31], [-3.06, 4.74, 29.57], [-4.5, 7.24, 29.57], [-0.28, 5.31, 29.53], [-7.26, -4.04, 29.53], [-5.02, -0.08, 28.83], [-6.0, 4.71, 27.93], [-6.5, -2.61, 27.26], [-7.95, -0.11, 27.26], [-3.74, -2.03, 27.26], [-6.06, 1.99, 27.26], [-3.81, 5.97, 26.55], [-4.8, 0.04, 25.68], [-5.32, 3.42, 24.96], [-6.75, 5.95, 24.95], [-7.22, 1.33, 25.0], [-4.87, -2.68, 24.97], [-7.26, -1.38, 24.26], [-3.62, 6.09, 23.35], [-4.06, -1.26, 22.71], [-5.61, 1.19, 22.78], [-6.03, -3.27, 22.66], [-8.35, 0.61, 22.67], [-6.07, 4.66, 22.02], [-7.18, -1.34, 20.86], [-3.03, 4.75, 20.36], [-4.32, 7.42, 20.52], [-0.35, 5.42, 20.37], [-6.97, 6.58, 20.41], [-2.68, 1.27, 33.21], [-8.42, 3.31, 32.33], [-8.94, -4.04, 31.76], [-1.12, 3.85, 31.77], [-1.5, -0.8, 32.05], [-3.88, 3.32, 32.05], [-1.58, 7.26, 31.01], [-2.55, 1.34, 30.31], [-7.7, 2.06, 29.57], [-9.14, 4.56, 29.57], [-4.92, 2.63, 29.53], [-2.62, -1.36, 29.53], [-0.38, 2.6, 28.83], [-1.36, 7.39, 27.93], [-1.86, 0.07, 27.26], [-3.31, 2.57, 27.26], [-8.39, -4.71, 27.26], [-1.42, 4.67, 27.26], [-8.45, 3.29, 26.55], [-0.16, 2.72, 25.68], [-0.68, 6.11, 24.95], [-2.09, 8.63, 24.95], [-2.56, 4.02, 24.98], [-0.22, 0.01, 24.96], [-2.6, 1.3, 24.26], [-8.29, 3.39, 23.39], [-8.77, -3.93, 22.66], [-0.95, 3.97, 22.69], [-1.37, -0.61, 22.6], [-3.66, 3.34, 22.7], [-1.42, 7.39, 21.97], [-2.5, 1.39, 20.98], [-7.57, 1.94, 20.48], [-9.07, 4.79, 20.26], [-4.92, 2.6, 20.66], [-2.42, 9.32, 20.2]], "largest_force_eV_per_A": 0.031}, "notes_on_the_results": {"warnings": ["The joined cell has rearranged, moving an atom of Si in CoSi by 2.6 Å, and another search could end elsewhere.", "The crystals have begun to react or mix, and the values include that. These atoms have lost at least half of their shortest bonds to their own crystal, and are bonded to the other: 2 Si of CoSi (from Co to Hf)."]}, "run_times": ["structure search with the learned potential PET-MAD and D3 (192 atoms): 728 s on 16 vCPUs (AMD EPYC).", "r²SCAN+rVV10 relaxation of a slab in our DFT code, 7 runs (72 to 192 atoms): 76 to 937 s each on 16 vCPUs (AMD EPYC, Intel Xeon).", "r²SCAN+rVV10 single point of a slab in our DFT code, 3 runs (192 atoms): 336 to 781 s each on 60 vCPUs (AMD EPYC).", "r²SCAN+rVV10 single point of a slab in our DFT code, 4 runs (72 to 120 atoms): 117 to 346 s each on 16 vCPUs (AMD EPYC)."]}